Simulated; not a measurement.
{"formula": "CePdBi", "space_group": "F-43m", "property": "lattice thermal conductivity", "of": {"temperature_K": 300}, "method": {"name": "the phonons' Boltzmann equation with three-phonon, four-phonon and isotope scattering but none by spins, and wave-like tunnelling between branches, on forces from r²SCAN+rVV10", "program": "The DFT code, phono3py 4.13 and FourPhonon 1.3, with our own scripts for the force constants", "known_error": "In our test of r²SCAN near 300 K on 44 crystals that are bonded in three dimensions, it lay typically 13% above single crystals' measured values and 50% above polycrystals', and one in ten was off by a factor of 2. None of those was a metal or a magnet, or held hydrogen."}, "notes": ["The crystal is taken as perfectly ordered, and any mixing of its elements on one kind of site, as in a solid solution, would usually lower the conductivity, and greatly if their masses differ widely.", "The conductivity is a mean over directions, for the perfect lattice as it is at 0 K, whether or not that survives to this temperature.", "The force constants were fitted to the forces in 78 randomly displaced supercells, with Born charges found by perturbation theory with PBEsol+U, on the crystal as relaxed in that, with a U of 4 eV on Ce.", "The strongest bonds set the cubic forces' share, which says little of a loosely held atom.", "The carriers' medians are weighted by the heat that each mode carries, and that of the free path needn't be the product of the other two. These medians follow whichever modes still carry the heat, so more scattering can raise them.", "Branches are counted from the lowest at each wavevector.", "The phonons' mesh has 4,913 wavevectors, and a listed mode's share of the heat is that of all its equivalent wavevectors together. The modes nearest Γ also stand for the longer waves that the mesh misses, so their shares, and those of the lowest frequencies, depend on the mesh.", "Tunnelling between branches is in the conductivity, and is left out of the shares of the heat and of the medians.", "The grains' walls are taken to scatter every phonon.", "The heat capacity and the diffusivity too are the vibrations' alone.", "Wavevectors q are in the reciprocal axes of the conventional cell.", "The vibrations are calculated without spin–orbit coupling, which can shift them with such heavy atoms.", "The remaining notes are on the crystal's structure and ground state.", "r²SCAN leaves the 4f electron of trivalent Ce at the Fermi level, which can make an insulator a metal. A partly filled 4f shell has several states in r²SCAN, and a calculation can end in one that is up to 0.1 eV per atom above the lowest.", "In our tests on intermetallic compounds and pnictides of trivalent Ce, HSE06 narrowed the gap in over a third, and widened it in most others. So the gap in r²SCAN+rVV10 can be too wide as well as too narrow.", "With spin–orbit coupling a gap in r²SCAN+rVV10 is usually too narrow, so it needn't be nearer the real one than the gap without.", "r²SCAN+rVV10 can choose the wrong magnetic order, or give one to a crystal that really has none."], "caution": "The crystal's structure or ground state is in some doubt; see the notes after the results.", "values": {"conductivity_W_per_m_K": 4.0, "isotopically_pure_conductivity_W_per_m_K": 4.0, "conductivity_in_100_nm_grains_W_per_m_K": 2.8, "frequency_below_which_heat_is_carried_in_100_nm_grains_cm-1": {"50%": 60, "90%": 97}, "percent_of_heat_by_the_lowest_three_branches_in_100_nm_grains": 79, "lattice_thermal_diffusivity_mm2_per_s": 2.6, "isochoric_heat_capacity_MJ_per_m3_K": 1.53, "heat_carriers": {"median_free_path_nm": 22, "median_speed_km_per_s": 1.8, "median_lifetime_ps": 11, "percent_of_heat_capacity_that_carries_half_the_heat": 2.8}, "frequency_below_which_heat_is_carried_cm-1": {"50%": 51, "90%": 93}, "percent_of_heat_by_frequency_cm-1": {"0 to 20": 17, "20 to 40": 21, "40 to 60": 23, "60 to 80": 20, "80 to 100": 13, "100 to 120": 4, "over 120": 1}, "percent_of_heat_by_branch": {"1": 22, "2": 28, "3": 35, "4": 4, "5": 6, "6": 3, "7 to 9": 1}, "modes_that_carry_the_most_heat": [{"branch": 3, "at": "q = (1/17, 1/17, 1/17)", "equivalent_wavevectors": 8, "frequency_cm-1": 18, "speed_km_per_s": 3.6, "lifetime_ps": 87, "percent_of_heat": 4.3}, {"branch": 3, "at": "q = (2/17, 0, 0)", "equivalent_wavevectors": 6, "frequency_cm-1": 22, "speed_km_per_s": 3.7, "lifetime_ps": 90, "percent_of_heat": 3.4}, {"branch": 3, "at": "q = (3/17, 1/17, 1/17)", "equivalent_wavevectors": 24, "frequency_cm-1": 35, "speed_km_per_s": 3.5, "lifetime_ps": 28, "percent_of_heat": 2.9}, {"branch": 2, "at": "q = (1/17, 1/17, 1/17)", "equivalent_wavevectors": 8, "frequency_cm-1": 10, "speed_km_per_s": 2.0, "lifetime_ps": 150, "percent_of_heat": 2.5}, {"branch": 1, "at": "q = (1/17, 1/17, 1/17)", "equivalent_wavevectors": 8, "frequency_cm-1": 10, "speed_km_per_s": 2.0, "lifetime_ps": 150, "percent_of_heat": 2.5}, {"branch": 2, "at": "q = (2/17, 2/17, 0)", "equivalent_wavevectors": 12, "frequency_cm-1": 17, "speed_km_per_s": 2.1, "lifetime_ps": 110, "percent_of_heat": 2.2}, {"branch": 3, "at": "q = (2/17, 2/17, 0)", "equivalent_wavevectors": 12, "frequency_cm-1": 29, "speed_km_per_s": 3.5, "lifetime_ps": 31, "percent_of_heat": 1.8}, {"branch": 3, "at": "q = (5/17, 3/17, 1/17)", "equivalent_wavevectors": 48, "frequency_cm-1": 59, "speed_km_per_s": 3.0, "lifetime_ps": 12, "percent_of_heat": 1.5}], "heat_capacity_weighted_anharmonic_linewidth_percent_of_frequency": 1.0, "cubic_forces_at_classical_thermal_displacements_percent_of_harmonic": 17, "four_phonon_percent_of_heat_carrying_phonons_scattering": 12, "tunnelling_percent_of_conductivity": 1}, "structure": {"cell": {"a": 6.827}, "sites": [["Ce", "4a", 0, 0, 0], ["Pd", "4c", 0.25, 0.25, 0.25], ["Bi", "4b", 0.5, 0.5, 0.5]], "relaxed_in": "r²SCAN+rVV10", "starting_structure": "a calculated one from the Materials Project"}, "ground_state": {"method": "r²SCAN+rVV10", "program": "dft", "energy_above_hull_meV_per_atom": 0, "magnetic_order": "antiferromagnetic", "kind_of_order_is_decided_in_this_method": false}, "notes_on_the_results": {"notes": ["The forces are those of the antiferromagnetic state that was calculated, at 0 K. Its spins then have less symmetry than the crystal, so the fit averages the force constants over their domains, and misses the harmonic forces by 0.8%. Heat that the spins carry is left out, and so is their scattering of phonons. That scattering would lower the lattice's part, above all where the spins are disordered. In our test at 300 K, MnF₂, MnO and MnTe, and NiO and Fe₂O₃ with a U, came out at 0.7 to 1.4 times their measured conductivities, but Cr₂O₃ at 3.4 times.", "The conductivity would be 19% higher without four-phonon scattering, and 1% higher in the relaxation-time approximation.", "Our own correction for the longest sound waves, which phono3py's mesh samples poorly, gives 7% of the conductivity.", "By the fitted force constants, the lowest optical mode at Γ is 111 cm⁻¹, with 56% of its kinetic energy on Pd and 42% on Bi; and the lowest mode of the waves that double the cell, at L, is 63 cm⁻¹, moving the atoms mostly across the wavevector, with 47% of its kinetic energy on Pd, 33% on Bi and 20% on Ce. A mode can be low because its atoms are heavy, so these shares needn't show which atom is held most loosely.", "A separate calculation of its harmonic spectrum, by frozen waves, found no imaginary mode at its own wavevectors.", "The remaining notes are on the crystal's structure and ground state.", "The magnetic order is undecided, since the lowest states are too close to rank with confidence.", "The gap depends on the order: in r²SCAN+rVV10 and on the same k-points, another state, with a net moment of 1.0 μB per formula unit, has a gap that is 0.14 eV narrower."]}, "run_times": {"this_property": ["Drawing of randomly displaced supercells: 1 s on 4 vCPUs (AMD EPYC).", "r²SCAN+rVV10 single point, 82 runs (spin-polarised): from 21 s (18 atoms, 25 k-points) to 2.7 min (30 atoms, 56 k-points) on 16 vCPUs, summing to 80 min.", "PBEsol+U single point, 9 runs (6 atoms, spin-polarised): from 7 s (32 k-points, light settings) to 68 s (64 k-points) on 4 vCPUs (AMD EPYC), summing to 4.8 min.", "PBEsol+U search for the lowest filling of the orbitals, 2 runs (6 atoms, 25 k-points, spin-polarised, light settings): 6 to 10 s each on 4 vCPUs (AMD EPYC).", "PBEsol+U relaxation (6 atoms, 108 k-points, spin-polarised, 4 steps): 33 s on 4 vCPUs (AMD EPYC).", "PBEsol+U single point with band energies, 2 runs (6 atoms, 256 k-points, spin-polarised): 31 s (bands at 8 k-points) and 54 s (bands at 98 k-points) on 4 vCPUs (AMD EPYC).", "PBEsol+U DFPT permittivity and Born charges with their ground state (6 atoms, 256 k-points, 864-point non-uniform k-mesh for the field's response in a reduced basis, spin-polarised): 3.5 min on 16 vCPUs (AMD EPYC).", "phono3py and FourPhonon, phonon Boltzmann transport with three-phonon scattering and randomly sampled four-phonon processes, after a fit of force constants to given forces (3 atoms, 4,913 three-phonon q-points): 3.3 min on 16 vCPUs (AMD EPYC).", "Together these used 24 vCPU-hours."]}}